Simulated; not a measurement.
{"formula": "C13H6F5N", "space_group": "P-1", "property": "spin–orbit splittings at the band edges", "method": {"name": "r²SCAN with spin–orbit coupling", "program": "dft", "known_error": "In our tests on 11 semiconductors with no atom heavier than tellurium, r²SCAN's split-off energies were typically 5% under the measured ones (in Carrier and Wei, arXiv:cond-mat/0403409), while its gaps are usually too narrow, and its spin splittings have had only one test against measurement (Sakano et al., arXiv:1205.3005)."}, "notes": ["The bands, and so the gap, were made self-consistent with spin–orbit coupling, with no atom moved.", "The crystal has an inversion, which with time reversal keeps every level twofold, so no band's spins are split.", "Coordinates of k are in the reciprocal axes of the conventional cell.", "The remaining notes are on the crystal's structure and ground state.", "In a crystal of molecules, the gap in r²SCAN+rVV10 was typically 35 to 45% narrower than by G₀W₀ in our tests."], "structure": {"cell": {"a": 5.565, "b": 9.189, "c": 10.671, "alpha": 69.23, "beta": 82.59, "gamma": 82.9}, "sites": [["C", "2i", 0.0008, 0.3059, 0.1119], ["C", "2i", 0.0316, 0.0635, 0.6339], ["C", "2i", 0.0353, 0.8231, 0.1912], ["C", "2i", 0.0493, 0.1941, 0.9258], ["C", "2i", 0.0701, 0.717, 0.0051], ["C", "2i", 0.1058, 0.5733, 0.7149], ["C", "2i", 0.1087, 0.0827, 0.7451], ["C", "2i", 0.1089, 0.3615, 0.3431], ["C", "2i", 0.1544, 0.6004, 0.828], ["C", "2i", 0.2146, 0.2415, 0.1746], ["C", "2i", 0.2536, 0.7513, 0.2462], ["C", "2i", 0.268, 0.2669, 0.2877], ["C", "2i", 0.3148, 0.7775, 0.3578], ["H", "2i", 0.1417, -0.0096, 0.5835], ["H", "2i", 0.2207, 0.129, 0.9558], ["H", "2i", 0.2419, 0.6539, 0.0378], ["H", "2i", 0.2797, 0.0243, 0.7826], ["H", "2i", 0.3763, 0.6762, 0.2037], ["H", "2i", 0.4829, 0.7227, 0.4018], ["N", "2i", 0.1777, 0.8688, 0.4178], ["F", "2i", 0.1625, 0.3887, 0.4497], ["F", "2i", 0.2643, 0.4853, 0.6619], ["F", "2i", 0.363, 0.532, 0.8814], ["F", "2i", 0.3786, 0.1513, 0.1256], ["F", "2i", 0.473, 0.202, 0.3438]], "relaxed_in": "r²SCAN+rVV10", "starting_structure": "a measured one from the Crystallography Open Database"}, "values": {"r²SCAN_gap_without_the_coupling_eV": 2.46, "r²SCAN_gap_with_the_coupling_eV": 2.46, "valence_top_at": "Γ", "conduction_bottom_at": "zone-boundary point k = (0, 0.5, 0)", "valence_spin_splitting_meV": 0, "valence_spin_splitting_coefficient_α_eV_Å": 0, "conduction_spin_splitting_meV": 0, "conduction_spin_splitting_coefficient_α_eV_Å": 0}, "ground_state": {"method": "r²SCAN+rVV10", "program": "dft", "energy_above_hull_meV_per_atom": 375, "magnetic_order": "none"}, "notes_on_the_results": {"notes": ["Without the coupling, neither edge is a threefold level that lies clear of the other bands, so no split-off energy is given.", "The remaining notes are on the crystal's structure and ground state.", "Its volume ends 9% smaller than in the measured structure from which it began. The calculation leaves out thermal and zero-point expansion."]}, "run_times": {"this_property": ["r²SCAN single point, 2 runs (50 atoms): 14 s (24 k-points) and 25 s (84 k-points) on 16 vCPUs (Intel Xeon).", "r²SCAN single point with band energies, 2 runs (50 atoms, 24 k-points): 8 s (bands at 14 k-points) and 32 s (bands at 80 k-points) on 16 vCPUs.", "r²SCAN+SOC single point with band energies (50 atoms, 24 k-points, with a search for the band edges over many further k-points): 16 s on 16 vCPUs (AMD EPYC).", "Together these used 25 vCPU-minutes."]}}